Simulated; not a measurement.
{"formula": "Li4PbPtO6", "space_group": "C2", "property": "band gap", "method": {"name": "HSE06, without phonons or spin–orbit coupling, but for the values that name the coupling", "program": "dft", "known_error": "We have no test on such crystals, and in our tests on nine compounds of Pd, Pt or Ir without moments, none an oxide, fluoride or chloride, HSE06 missed the measured gap by 0.3 eV on average, either way."}, "notes": ["If this gap lies between the filled and the empty d levels of Pt, excitations within that shell can absorb light far below it.", "HSE06's band edges were sought on its k-mesh, at points where the ground state's bands lie at or near their edges, and where its own levels pointed to a narrower gap. So a place that symmetry doesn't fix is usually taken from those bands, and is only rough.", "The change that spin–orbit coupling makes to the gap is from HSE06 made self-consistent with it.", "Coordinates of k are in the reciprocal axes of the conventional cell."], "values": {"band_gap_eV": 3.12, "gap_type": "indirect", "valence_top_at": "near k = (0.53, 0, −0.58)", "conduction_bottom_at": "Γ", "least_direct_gap_eV": 3.48, "least_direct_gap_at": "Γ", "band_gap_with_spin_orbit_eV": 3.03, "least_direct_gap_with_spin_orbit_eV": 3.34}, "structure": {"cell": {"a": 5.323, "b": 9.426, "c": 5.14, "beta": 108.24}, "sites": [["Li", "2a", 0, 0, 0], ["Li", "2a", 0, 0.289, 0], ["Li", "2a", 0, 0.6154, 0], ["Li", "2b", 0, 0.4694, 0.5], ["Pb", "2b", 0, 0.8047, 0.5], ["Pt", "2b", 0, 0.1353, 0.5], ["O", "4c", 0.2256, 0.288, 0.7362], ["O", "4c", 0.2398, 0.1371, 0.2631], ["O", "4c", 0.2269, 0.9815, 0.7393]], "relaxed_in": "r²SCAN", "starting_structure": "a calculated one from the Open Quantum Materials Database"}, "ground_state": {"method": "r²SCAN", "program": "dft", "energy_above_hull_meV_per_atom": 0, "band_gap_eV": 2.04, "band_gap_with_spin_orbit_eV": 1.96, "magnetic_order": "none"}, "run_times": {"this_property": ["HSE06 single point with band energies, 2 runs (12 atoms): 12 s (30 k-points, bands at 1 k-point) and 21 s (80 k-points, bands at 6 k-points) on 16 vCPUs (Intel Xeon).", "HSE06+SOC single point with band energies (12 atoms, 30 k-points, bands at 1 k-point): 60 s on 16 vCPUs (Intel Xeon).", "Together these used 25 vCPU-minutes."]}}